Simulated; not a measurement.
{"formula": "KEuGeS4", "space_group": "P2_1", "property": "orbital make-up of the electronic states", "method": {"name": "r²SCAN+rVV10, with Löwdin's projections of the states", "program": "our DFT code", "known_error": "In our tests on 61 crystals, our DFT code and VASP agreed within 0.05 eV on a centre and 1 point on a share nine times in ten, but another choice of orbitals often changes a share by 10 to 60% of itself, and typically moves a centre by 0.1 eV, or by 0.3 for an early metal's d and 0.7 for a metal's p."}, "notes": ["Our DFT code projects the states on free atoms' orbitals, made orthogonal by Löwdin's method, and our own script averages over energy, so counts and shares are approximate.", "A shell's centre is the mean energy of the middle 80% of its filled states, over all its element's atoms, and its marks are the means around their 10% and 90% points. Its count includes its share of the bonds, so a formally empty shell has one too.", "Densities of states are of both spins, and are converged to about 5%, except beside narrow peaks and in dips. Those at the Fermi level are averaged over about 0.1 eV, so beside a steep edge they take in its tail.", "The empty d shell of K isn't projected on, though those of Ca, Sr and Ba are. So the other atoms' figures take in part of that weight, and can read up to about a fifth higher than they would beside one of those three.", "The rest of the states lies in shells that aren't named, such as most elements' outer s, or in no orbital, as between the atoms. Most metals' empty p shells aren't projected on, so their neighbours' counts and shares take in part of that weight.", "The d shell of Eu is wide enough to take in part of the neighbours' states, so its weight in the filled states and at the Fermi level can be too high.", "These states are calculated without spin–orbit coupling, which would split Eu 4f.", "The remaining notes are on the crystal's structure and ground state.", "r²SCAN can make the volume of a compound of divalent Eu 5% too small. It also binds trivalent Eu too weakly, by about 0.6 eV for each Eu atom beyond its usual error, in our test against measurement."], "caution": "The crystal's structure or ground state is in some doubt; see the notes after the results.", "values": {"filled_shells": {"K 3p": {"electrons_per_atom": 6.0, "centre_eV": -12.88, "lower_mark_eV": -13.0, "upper_mark_eV": -12.6}, "Eu 5d": {"electrons_per_atom": 1.7, "centre_eV": null, "lower_mark_eV": null, "upper_mark_eV": -0.9}, "Eu 4f": {"electrons_per_atom": 6.4, "centre_eV": -1.05, "lower_mark_eV": -1.6, "upper_mark_eV": -0.6}, "Ge 4s": {"electrons_per_atom": 1.1, "centre_eV": -9.78, "lower_mark_eV": -13.8, "upper_mark_eV": -6.5}, "Ge 4p": {"electrons_per_atom": 2.2, "centre_eV": null, "lower_mark_eV": null, "upper_mark_eV": -2.8}, "S 3p": {"electrons_per_atom": 4.7, "centre_eV": -1.84, "lower_mark_eV": -4.3, "upper_mark_eV": -0.6}}, "states_at_the_fermi_level_per_eV_per_atom": 0.34, "mean_states_per_eV_per_atom_in_ranges_from_the_fermi_level": {"−1.5 to 0 eV": 1.43, "−0.3 to 0 eV": 0.25, "0 to 0.3 eV": 0.46, "0 to 1.5 eV": 0.094}, "shares_at_the_fermi_level_percent": {"Eu 4f": 57, "S 3p": 39, "Eu 5d": 2, "the rest": 2}, "states_at_the_fermi_level_per_eV_per_atom_of_its_element": {"Eu 5d": 0.043, "Eu 4f": 1.35, "Ge 4s": 0.002, "Ge 4p": 0.006, "S 3p": 0.23}}, "structure": {"cell": {"a": 6.617, "b": 6.665, "c": 8.521, "beta": 107.71}, "sites": [["K", "2a", 0.2358, 0, 0.4363], ["Eu", "2a", 0.2658, 0.9743, 0.9426], ["Ge", "2a", 0.2807, 0.5188, 0.1831], ["S", "2a", 0.0742, 0.5728, 0.9283], ["S", "2a", 0.0842, 0.5246, 0.3478], ["S", "2a", 0.4739, 0.2568, 0.7704], ["S", "2a", 0.4785, 0.2459, 0.212]], "relaxed_in": "r²SCAN+rVV10", "starting_structure": "a measured one from the Crystallography Open Database"}, "ground_state": {"method": "r²SCAN+rVV10", "program": "our DFT code", "energy_above_hull_meV_per_atom": 18, "magnetic_order": "ferromagnetic", "kind_of_order_is_decided_in_this_method": false}, "notes_on_the_results": {"notes": ["Part of Eu 5d lies far down, among the s bands, which pull its lower mark down to −12.3 eV, and can pull its centre too, which comes out at −4.07 eV, so neither is given as a value.", "Part of Ge 4p lies far down, among the s bands, which pull its lower mark down to −12.0 eV, and can pull its centre too, which comes out at −6.07 eV, so neither is given as a value.", "Energies are from the Fermi level, and states are counted down to −12 eV, or −17 for K 3p, Eu 5d, Ge 4s, Ge 4p and S 3p. A shell may have gaps between its marks, so its centre is a mean and needn't be a level. Weight in a distant band can pull a mark far out, and the centre too.", "Within 1.5 eV of the Fermi level the density of states, per eV and atom and averaged over about 0.1 eV, is highest (2.26) at −0.85 eV. It stays above half of that from −1.78 to −0.43 eV, which reaches beyond those 1.5 eV. Within 1.5 eV of the Fermi level it is lowest (0.000) at the upper end of that range.", "The remaining notes are on the crystal's structure and ground state.", "Its Eu has a moment of about 6 μB, which marks it as trivalent, or nearly so. The real trivalent ion has no moment in its ground state, since its orbital moment, which is left out here, cancels its spin. r²SCAN+rVV10 also puts its one empty majority-spin 4f level at or just above the Fermi level, which closes any real gap or makes it far too narrow.", "The magnetic order is undecided, since the lowest states are too close to rank with confidence.", "r²SCAN puts europium's filled 4f states too high, which often closes a gap, and then makes its magnetic order unreliable. In that functional the crystal's electrons nearly fill whole bands, so the real one may well be a semiconductor.", "r²SCAN+rVV10 can choose the wrong magnetic order in a metal."]}, "run_times": {"this_property": ["Our DFT code, r²SCAN+rVV10 single point with density of states (14 atoms, 180 k-points, 880-point k-mesh for the density of states, spin-polarised): 6.0 min on 16 vCPUs (AMD EPYC)."]}}